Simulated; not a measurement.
{"formula": "(NH3)2·H2O", "space_group": "P2_1/c", "property": "Bader charges", "method": {"name": "r²SCAN+rVV10, with Bader's analysis of the density", "program": "our DFT code", "known_error": "In our tests on over 100 crystals, our DFT code's and VASP's mean charges of an element differed by 0.01 e in the median, and by about 0.3 e at most, in perchlorates, where our DFT code's match a calculation with all the electrons."}, "notes": ["Sites are numbered by element in the order of the structure's list, and are given only where an element's atoms differ by 0.05 e or more.", "A Bader charge is not an oxidation state: in a salt it's usually smaller, and in an alloy it also counts how the atoms share the space.", "Our own script averages the atoms' charges, and gives any maximum of the density on a bond between two like atoms of a non-metal or metalloid to those atoms.", "The remaining notes are on the crystal's structure and ground state.", "In a crystal of molecules, the gap in r²SCAN+rVV10 was typically 35 to 45% narrower than by G₀W₀ in our tests."], "caution": "The crystal's structure or ground state is in some doubt; see the notes after the results.", "structure": {"cell": {"a": 5.19, "b": 8.003, "c": 7.941, "beta": 90.05}, "sites": [["N", "4e", 0.2286, 0.0958, 0.3693], ["N", "4e", 0.2631, 0.6659, 0.4836], ["H", "4e", 0.0722, 0.0312, 0.3267], ["H", "4e", 0.089, 0.7041, 0.5275], ["H", "4e", 0.2347, 0.0827, 0.4972], ["H", "4e", 0.2508, 0.1992, 0.7957], ["H", "4e", 0.2623, 0.0017, 0.8406], ["H", "4e", 0.389, 0.0377, 0.3237], ["H", "4e", 0.3758, 0.6428, 0.5859], ["H", "4e", 0.343, 0.7662, 0.4249], ["O", "4e", 0.2798, 0.0851, 0.7477]], "relaxed_in": "r²SCAN+rVV10", "starting_structure": "a calculated one from the Materials Cloud three-dimensional crystals database, as copied in the data set Massive Atomic Diversity"}, "values": {"mean_charges_e": {"N": -1.19, "H": 0.46, "O": -1.31}, "charges_of_unlike_sites_e": {"N1": -1.23, "N2": -1.15, "H1": 0.41, "H2": 0.4, "H3": 0.43, "H4": 0.62, "H5": 0.62, "H6": 0.42, "H7": 0.4, "H8": 0.39}, "mean_basin_volumes_Å3": {"N": 18.8, "H": 3.2, "O": 18.4}}, "ground_state": {"method": "r²SCAN+rVV10", "program": "our DFT code", "energy_above_hull_meV_per_atom": 0, "magnetic_order": "none"}, "notes_on_the_results": {"notes": ["The remaining notes are on the crystal's structure and ground state.", "The crystal's relaxation moved far from the starting structure."]}, "run_times": {"this_property": ["Our DFT code, r²SCAN+rVV10 single point with Bader charges (44 atoms, 126 k-points): 15 s on 16 vCPUs (AMD EPYC)."]}}